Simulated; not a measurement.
{"formula": "CoRhZnAl", "space_group": "F-43m", "property": "magnetic ground state among collinear orders", "method": {"name": "r²SCAN", "program": "dft", "known_error": "On metals of V to Ni other than oxides and halides in our tests, it told rightly whether a magnet has a net moment or is an antiferromagnet in 82 of 96, made strong magnets' net moments 14% too large on average, and gave moments to 13 of 22 that have no magnetic order. Its competing phases and elements may have used any of our builds. Put on one zero, their energies agreed within 0.13 meV per atom in nine of ten, but about one magnetic run in fifty ended in another state."}, "notes": ["The moments are spins alone, and a site's is that within a sphere whose radius is about 0.4 of its atom's shortest bond.", "r²SCAN puts the magnetic metals Cr, Fe and Co too low in energy beside many of their compounds, so one that has been made can seem unstable, most of all where that element is among its competing phases.", "Plain r²SCAN's moments in the antiferromagnetic metals that we tested were about right where the measured ones are large, but 1 to 2 μB too high where those are about 2 μB or less. Plain r²SCAN also gives moments, small or large, to many metals that have no magnetic order."], "caution": "Some of these results are doubtful; see the notes after them.", "structure": {"cell": {"a": 5.867}, "sites": [["Co", "4a", 0, 0, 0], ["Rh", "4b", 0.5, 0.5, 0.5], ["Zn", "4c", 0.25, 0.25, 0.25], ["Al", "4d", 0.75, 0.75, 0.75]], "relaxed_in": "r²SCAN", "starting_structure": "a calculated one from the Open Quantum Materials Database"}, "values": {"magnetic_order": "antiferromagnetic", "kind_of_order_is_decided_in_this_method": true, "net_moment_μB_per_formula_unit": 0.0, "site_moments_μB": {"Co": [1.23, -1.23]}, "list_of_orders": [{"order": "the ground state's order (spins opposed in half of the Co–Co pairs at 4.13 Å)", "energy_meV_per_magnetic_atom": -94}, {"order": "parallel spins (0.6 μB on Co)", "energy_meV_per_magnetic_atom": 0}, {"order": "spins opposed in 2/3 of the Co–Co pairs at 4.13 Å (0.8 μB on Co)", "energy_meV_per_magnetic_atom": 3.0}, {"order": "no moments", "energy_meV_per_magnetic_atom": 6.1}]}, "ground_state": {"method": "r²SCAN", "program": "dft", "energy_above_hull_meV_per_atom": 86}, "notes_on_the_results": {"notes": ["By their coarse meshes of k-points, the list's energies can be several meV off.", "Spins are opposed in half of the Co–Co pairs at 4.15 Å and in all at 5.87 Å. The spins form alternating (111) layers, 3.4 Å apart.", "This is the lowest state found from six collinear starts. The list's distances and energies, per Co, are from rougher runs with fewer k-points, on the structure relaxed from parallel spins. With the two compared states relaxed and with the full k-points, this state lies 102 meV per Co below parallel spins."]}}